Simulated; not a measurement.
{"film": "amorphous Ga–Zn oxide (Ga:Zn = 1:1)", "defect": "one added H", "method": "Plane-wave PAW DFT in VASP 6.6.1, with the potentials In_d, Ga_d_GW, Zn, O and H, at 450 eV, in a periodic amorphous cell of about 72 metal atoms, made self-consistent at the one k-point (¼, ¼, ¼). Each run begins with a rough one in PBEsol, which in a charged cell gives a BRMIX warning, as it starts from neutral atoms. Every run is a single point at a structure that r²SCAN relaxed in our DFT code, in a cell that a learned potential had quenched. A defect's structure is a minimum from a search about one site. It needn't be the lowest there, nor its charge the stable one. The cell has one defect for about 100 O, and a uniform background cancels any charge. Its O are matched to the perfect film's by the least movement, which also names any vacant site, and a distance from the defect is from the nearest of that site and its H. The O K edge is the absorption of X-rays by one O's 1s electron, in the dipole approximation, as the mean of three polarisations. The cell is made self-consistent, without spin, with a whole 1s electron or half of one taken from that O and from the cell, in the meta-GGA r²SCAN or LAK. With that density held, the empty levels are found at four special k-points. A line's energy is its level, plus the cost in total energy of the whole hole in the same functional, plus one constant for each method, which puts crystalline ZnO's highest peak at 537.6 eV, the median of seven published spectra, which span 1.1 eV. Lines are Gaussians, 1 eV wide at half height, and there are no vibrations or excitations of a second electron. Everything is for 528 to 548 eV. The edge is where the cross-section first reaches 0.25 Mb, the mean energy is weighted by it, and a peak is a maximum that stands out by 3% of the highest. An initial-state shift is the depth of r²SCAN's 1s level with no hole, less the mean in the perfect cell. For that, the levels of the half of the atoms that lie furthest from the defect are aligned with the perfect cell's. The O is the hydroxyl's, or at a vacancy the one within 4 Å whose level the vacancy changes most, up or down. It's compared with the O at the same site of the perfect film. A film's spectrum would be the mean over all its O. The initial-state shifts aren't corrected for the charged defect's periodic images or background. In, Ga and Zn count as bonded to O within 2.65, 2.35 and 2.5 Å, and to H within 2.45, 2.2 and 2.25, and H to O within 1.3.", "film's_making": "The film is modelled by 8 cubic, periodic and stoichiometric cells of 162 atoms, with no surface and no hydrogen of their own. A learned potential cooled each from a melt, at 10 K/ps from 1,900 to 700 K, at no pressure. r²SCAN relaxed the cells to zero pressure, though a cube keeps a shear stress of about 1 GPa, and aged them: it put a vacancy (neutral, and +2) or a proton at each O, or a hydride beside each metal atom, relaxed, undid that and relaxed again, and kept any form that was over 0.04 eV lower with no O–O or metal–metal bond. A wider search can still find lower ones. A sputtered or ALD film isn't made so, and its structure may differ.", "known_errors": "At three sites in r²SCAN with a whole hole, a 3×3×3 mesh in place of the four k-points changed the cross-section by 1% on average, and moved the edge and peaks by at most 0.1 eV, though a faint peak can come or go. No larger cell was tried, and no second code has repeated a spectrum.", "lab_check": "Six measured peaks of crystalline β-Ga₂O₃, In₂O₃ and Mg(OH)₂ were compared with our nearest ones. On the scale that we had fixed beforehand, from the highest peaks of ZnO and MgO, r²SCAN's with a whole hole were 1.0 eV off on average, or 30% of the peaks' spacing, which misses our bar of 15%. That matched different peaks of MgO, so after seeing the spectra we set the scale here on ZnO alone. On it the miss is 0.5 eV (15%) with a whole hole in either functional, which is no fresh test. Half a hole does as well on the oxides, but gives no separate first peak in the hydroxide. The heights weren't checked, and we found no measured spectrum of a film like these or of a defect.", "series": "O K edges: added H atoms in amorphous Ga–Zn oxide (Ga:Zn = 1:1)", "cell": {"name": "cell 7, site 82", "atoms_with_no_defect": "Ga36 Zn36 O90", "side_Å": 12.69, "film's_density_g/cm³": 5.17}, "charge": "+1", "hydrogen_is": "a hydroxyl", "atoms_within_4_Å_of_the_defect_or_described_below,_by_their_numbers_in_this_cell,_xyz_in_Å": "H 162: 0.00 0.00 0.00; O 145: 0.55 0.82 0.02; O 79: -0.92 -1.44 0.34; Ga 26: 0.64 1.63 -1.65; Zn 71: 0.56 1.43 1.89; Ga 18: -1.90 -1.41 -1.23; O 123: -1.45 0.07 -2.26; Ga 7: 0.44 -2.52 0.90; O 132: 1.81 -2.10 -0.27; Zn 69: -2.13 -0.84 1.83; O 125: -1.27 0.68 2.64; O 74: 1.11 0.41 -2.93; O 134: -3.31 -0.40 0.29; O 131: -0.82 2.77 -1.68; O 157: -0.58 -2.37 -2.36; Ga 2: 3.27 -1.00 0.05; O 151: 3.32 0.82 0.54; Ga 8: -0.13 -0.89 -3.43; O 85: -0.31 3.23 1.62; O 77: 1.88 0.60 3.08; O 75: 0.86 -2.40 2.66; Ga 21: -2.16 1.76 -2.47; Zn 57: 1.45 -2.89 -1.97; O 144: 2.12 2.75 -1.76; Zn 65: -2.16 2.43 2.23", "about_this_form": ["The film doesn't go back once this defect is undone, so its changes include a lasting rearrangement."], "O": "atom 145", "is": "a hydroxyl's O", "neighbours_(and_how_many_O_each_metal_has)": "Ga at 1.86 Å (4 O), Zn at 1.97 Å (4 O); H at 0.986 Å", "from_the_defect_Å": 0.99, "in_the_perfect_film": "Ga at 1.83 Å (4 O), Zn at 1.93 Å (4 O), Ga at 2.04 Å (5 O)", "moved_from_there_Å": 0.95, "initial-state_shift_in_r²SCAN_eV": 0.57, "of_which_the_change_from_the_perfect_film_eV": 0.86, "absorption_in_the_perfect_film": {"cross-section_in_Mb_at_every_0.5_eV_from_528_eV": {"r²SCAN, whole hole": "0.00 0.00 0.00 0.00 0.00 0.00 0.01 0.05 0.16 0.39 0.71 0.99 1.14 1.07 0.91 0.87 0.89 0.81 0.69 0.61 0.56 0.55 0.53 0.49 0.52 0.59 0.63 0.61 0.57 0.51 0.45 0.39 0.36 0.33 0.33 0.33 0.36 0.40 0.42 0.41 0.41", "r²SCAN, half a hole": "0.00 0.00 0.00 0.00 0.00 0.01 0.03 0.09 0.19 0.35 0.53 0.75 0.98 1.06 1.02 1.07 1.09 0.98 0.86 0.75 0.74 0.70 0.61 0.59 0.66 0.75 0.79 0.77 0.73 0.66 0.57 0.50 0.43 0.39 0.38 0.39 0.42 0.46 0.47 0.47 0.49", "LAK, whole hole": "0.00 0.00 0.00 0.00 0.00 0.00 0.02 0.07 0.20 0.43 0.75 1.01 1.13 1.02 0.87 0.85 0.86 0.76 0.64 0.58 0.53 0.52 0.50 0.45 0.48 0.55 0.60 0.60 0.57 0.52 0.44 0.38 0.35 0.33 0.32 0.32 0.35 0.40 0.41 0.40 0.40"}, "peaks_in_eV_(and_Mb)": {"r²SCAN, whole hole": "534.1 (1.14), 541.1 (0.63)", "r²SCAN, half a hole": "534.4 (1.06), 535.8 (1.11), 541.0 (0.79)", "LAK, whole hole": "534.0 (1.13), 541.3 (0.61)"}, "edge_eV": {"r²SCAN, whole hole": 532.22, "r²SCAN, half a hole": 532.21, "LAK, whole hole": 532.14}, "mean_energy_eV": {"r²SCAN, whole hole": 538.71, "r²SCAN, half a hole": 539.05, "LAK, whole hole": 538.66}}, "absorption_with_the_defect": {"cross-section_in_Mb_at_every_0.5_eV_from_528_eV": {"r²SCAN, whole hole": "0.00 0.00 0.00 0.00 0.00 0.00 0.00 0.00 0.00 0.01 0.03 0.11 0.28 0.48 0.67 0.74 0.73 0.80 1.00 1.30 1.45 1.32 1.23 1.23 1.19 1.03 0.81 0.62 0.49 0.42 0.40 0.42 0.44 0.41 0.36 0.33 0.31 0.32 0.32 0.30 0.26", "r²SCAN, half a hole": "0.00 0.00 0.00 0.00 0.00 0.00 0.00 0.00 0.00 0.02 0.06 0.13 0.23 0.36 0.48 0.51 0.52 0.54 0.65 0.82 0.98 1.08 1.10 1.23 1.48 1.61 1.45 1.16 0.93 0.78 0.69 0.69 0.67 0.58 0.49 0.43 0.42 0.42 0.40 0.34 0.30", "LAK, whole hole": "0.00 0.00 0.00 0.00 0.00 0.00 0.00 0.00 0.00 0.01 0.03 0.10 0.24 0.44 0.66 0.77 0.76 0.83 1.02 1.27 1.41 1.32 1.22 1.18 1.11 0.99 0.82 0.64 0.50 0.42 0.39 0.41 0.45 0.42 0.36 0.32 0.30 0.31 0.31 0.30 0.26"}, "peaks_in_eV_(and_Mb)": {"r²SCAN, whole hole": "537.9 (1.45)", "r²SCAN, half a hole": "540.4 (1.61)", "LAK, whole hole": "538.0 (1.42), 544.1 (0.45)"}, "edge_eV": {"r²SCAN, whole hole": 533.92, "r²SCAN, half a hole": 534.07, "LAK, whole hole": 534.02}, "mean_energy_eV": {"r²SCAN, whole hole": 539.65, "r²SCAN, half a hole": 540.53, "LAK, whole hole": 539.65}}, "change_from_the_perfect_film_eV": {"edge": {"r²SCAN, whole hole": 1.7, "r²SCAN, half a hole": 1.86, "LAK, whole hole": 1.88}, "mean energy": {"r²SCAN, whole hole": 0.94, "r²SCAN, half a hole": 1.48, "LAK, whole hole": 0.98}}, "run_times": ["r²SCAN ground state, with core levels and field gradients, in VASP, 2 runs (162 to 163 atoms): 645 s each on 16 vCPUs (AMD EPYC).", "r²SCAN single point with a core hole, and its absorption at that density, in VASP, 2 runs (162 to 163 atoms): 1,753 to 1,951 s each on 16 vCPUs (AMD EPYC).", "r²SCAN single point with half a core hole, and its absorption at that density, in VASP, 2 runs (162 to 163 atoms): 1,770 to 2,195 s each on 16 vCPUs (AMD EPYC).", "LAK single point with a core hole, and its absorption at that density, in VASP, 2 runs (162 to 163 atoms): 1,728 to 2,523 s each on 16 vCPUs (AMD EPYC).", "LAK ground state, with core levels and field gradients, in VASP, 2 runs (162 to 163 atoms): 380 to 631 s each on 16 vCPUs (AMD EPYC)."]}